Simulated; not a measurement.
{"formula": "KLiAl2I8", "space_group": "P-3", "property": "electric field gradients and quadrupole couplings", "method": {"name": "r²SCAN+rVV10", "program": "dft", "known_error": "In our tests on 74 crystals, 83 quadrupole couplings of various elements lay typically 10% from the measured ones, and within 25% four times in five, though small ones can be far off."}, "notes": ["The gradients are for atoms at rest. Vzz is the tensor's principal value of largest size. A coupling is the size of eQVzz/h, for the isotope's tabulated quadrupole moment Q (Stone, IAEA, INDC(NDS)-0833, 2021). A site's number counts its element's sites in the structure's order.", "Spin–orbit coupling is left out, which can move the gradients at and beside I. In our tests it moved some heavy elements' by next to nothing, and Bi's in Bi₂Se₃ by over half.", "The remaining notes are on the crystal's structure and ground state.", "The gap of a halide in r²SCAN+rVV10 is typically 25 to 35% too narrow, by our tests.", "With spin–orbit coupling a gap in r²SCAN+rVV10 is usually too narrow, so it needn't be nearer the real one than the gap without."], "values": {"sites": {"K": {"Vzz_1e21_V_per_m2": -0.018, "asymmetry": 0.0, "isotope": "39K", "quadrupole_coupling_size_MHz": 0.026, "highest_NQR_line_MHz": 0.013}, "Li": {"Vzz_1e21_V_per_m2": 0.0}, "Al": {"Vzz_1e21_V_per_m2": -0.184, "asymmetry": 0.0, "isotope": "27Al", "quadrupole_coupling_size_MHz": 0.653, "highest_NQR_line_MHz": 0.196}, "I1": {"Vzz_1e21_V_per_m2": 42.7, "asymmetry": 0.0, "Vzz_axis": "along c (towards a neighbouring Al)", "isotope": "127I", "quadrupole_coupling_size_MHz": 711, "highest_NQR_line_MHz": 213}, "I2": {"Vzz_1e21_V_per_m2": 43.8, "asymmetry": 0.09, "Vzz_axis": "towards a neighbouring Al", "isotope": "127I", "quadrupole_coupling_size_MHz": 729, "highest_NQR_line_MHz": 218}}}, "structure": {"cell": {"a": 7.213, "c": 10.26}, "sites": [["K", "1a", 0, 0, 0], ["Li", "1b", 0, 0, 0.5], ["Al", "2d", "1/3", "2/3", 0.251], ["I", "2d", "1/3", "2/3", 0.0038], ["I", "6g", -0.003, 0.3281, 0.3261]], "relaxed_in": "r²SCAN+rVV10", "starting_structure": "a calculated one from the Alexandria database"}, "ground_state": {"method": "r²SCAN+rVV10", "program": "dft", "energy_above_hull_meV_per_atom": 20, "magnetic_order": "none"}, "notes_on_the_results": {"notes": ["By Löwdin's projections, I1's p orbital along the axis of Vzz holds 1.54 electrons, and the two across it 1.90 each on average; I2's p orbital along the axis of Vzz holds 1.55 electrons, and the two across it 1.90 each on average. These counts move charge from anions to cations, so they compare only between sites with like neighbours, and to about 0.03 electron. In our tests such counts followed large changes of a gradient, but not always those of about 10%.", "At Li, Vzz is under 0.005 in size, and is counted as zero."]}, "run_times": {"this_property": ["r²SCAN+rVV10 single point with electric field gradients (12 atoms, 81 k-points): 27 s on 4 vCPUs (Intel Xeon).", "r²SCAN+rVV10 single point (12 atoms, 81 k-points): 45 s on 4 vCPUs (Intel Xeon).", "Together these used 4.8 vCPU-minutes."]}}